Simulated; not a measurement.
{"formula": "AgTeSe3", "space_group": "C2/m", "property": "orbital make-up of the electronic states", "method": {"name": "r²SCAN+rVV10, with Löwdin's projections of the states", "program": "our DFT code", "known_error": "In our tests on 61 crystals, our DFT code and VASP agreed within 0.05 eV on a centre and 1 point on a share nine times in ten, but another choice of orbitals often changes a share by 10 to 60% of itself, and typically moves a centre by 0.1 eV, or by 0.3 for an early metal's d and 0.7 for a metal's p."}, "notes": ["Our DFT code projects the states on free atoms' orbitals, made orthogonal by Löwdin's method, and our own script averages over energy, so counts and shares are approximate.", "A shell's centre is the mean energy of the middle 80% of its filled states, over all its element's atoms, and its marks are the means around their 10% and 90% points. Its count includes its share of the bonds, so a formally empty shell has one too.", "Energies are from the Fermi level, and states are counted down to −12 eV, or −17 for Te 5s, Te 5p and Se 4p. A shell may have gaps between its marks, so its centre is a mean and needn't be a level. Weight in a distant band can pull a mark far out, and the centre too.", "Densities of states are of both spins, and are converged to about 5%, except beside narrow peaks and in dips. Those at the Fermi level are averaged over about 0.1 eV, so beside a steep edge they take in its tail.", "The rest of the states lies in shells that aren't named, such as most elements' outer s, or in no orbital, as between the atoms. Most metals' empty p shells aren't projected on, so their neighbours' counts and shares take in part of that weight.", "These states are calculated without spin–orbit coupling, which would split Se 4p and Te 5p."], "caution": "The crystal's structure or ground state is in some doubt; see the notes after the results.", "structure": {"cell": {"a": 19.036, "b": 4.69, "c": 6.425, "beta": 82.03}, "sites": [["Ag", "4i", 0.0381, 0, 0.2796], ["Te", "4i", 0.3448, 0, 0.2134], ["Se", "4i", 0.0897, 0, 0.8553], ["Se", "4i", 0.3029, 0, 0.8383], ["Se", "4i", 0.4127, 0, 0.6183]], "relaxed_in": "r²SCAN+rVV10", "starting_structure": "a calculated one from the Alexandria database"}, "values": {"filled_shells": {"Ag 4d": {"electrons_per_atom": 9.8, "centre_eV": -3.68, "lower_mark_eV": -4.7, "upper_mark_eV": -2.1}, "Te 5s": {"electrons_per_atom": 1.9, "centre_eV": -11.53, "lower_mark_eV": -14.8, "upper_mark_eV": -5.7}, "Te 5p": {"electrons_per_atom": 3.5, "centre_eV": -3.76, "lower_mark_eV": null, "upper_mark_eV": -1.0}, "Se 4p": {"electrons_per_atom": 4.4, "centre_eV": -3.14, "lower_mark_eV": -6.3, "upper_mark_eV": -0.6}}, "states_at_the_fermi_level_per_eV_per_atom": 0.25, "mean_states_per_eV_per_atom_in_ranges_from_the_fermi_level": {"−1.5 to 0 eV": 0.66, "−0.3 to 0 eV": 0.41, "0 to 0.3 eV": 0.14, "0 to 1.5 eV": 0.16}, "shares_at_the_fermi_level_percent": {"Se 4p": 70, "Te 5p": 17, "Ag 4d": 7, "Te 5s": 1, "the rest": 5}, "states_at_the_fermi_level_per_eV_per_atom_of_its_element": {"Ag 4d": 0.084, "Te 5s": 0.017, "Te 5p": 0.21, "Se 4p": 0.3}}, "ground_state": {"method": "r²SCAN+rVV10", "program": "our DFT code", "energy_above_hull_meV_per_atom": 93, "magnetic_order": "none"}, "notes_on_the_results": {"notes": ["Part of Te 5p lies far down, among the s bands, which pull its lower mark down to −8.4 eV, so that isn't given as a value.", "Within 1.5 eV of the Fermi level the density of states, per eV and atom and averaged over about 0.1 eV, is highest (0.98) at −0.85 eV. Within 1.5 eV of the Fermi level it is lowest (0.092) at +0.50 eV.", "The remaining notes are on the crystal's structure and ground state.", "The crystal's relaxation moved far from the starting structure."]}, "run_times": {"this_property": ["Our DFT code, r²SCAN+rVV10 single point with density of states (10 atoms, 384 k-points, 2,475-point k-mesh for the density of states): 2.0 min on 16 vCPUs (Intel Xeon)."]}}